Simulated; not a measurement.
{"formula": "Cs5AgF6", "space_group": "C2/m", "property": "relaxed structure and formation energy", "method": {"name": "r²SCAN", "program": "dft", "known_error": "On oxides and halides in our tests, it missed measured formation enthalpies by 0.07 eV per atom and volumes by 1% on average. Its competing phases and elements may have used any of our builds. Put on one zero, their energies agreed within 0.13 meV per atom in nine of ten, but about one magnetic run in fifty ended in another state."}, "notes": ["A learned potential took the relaxation's first steps, and DFT finished it. No distortion of lower symmetry was looked for, except any that an order of spins or orbitals brings, so the crystal may be unstable against one.", "The hull is built from a list of measured and predicted phases of these elements, in the same method. Most of those were relaxed by a learned potential and then loosely by DFT, which in a few left the potential's cell as it was.", "In our tests the cohesive energies of 22 transition metals missed by 0.4 eV per atom on average, and a compound carries its elements' errors in proportion.", "A label such as Cs1 counts that element's sites, in the structure's order.", "The formation energy is relative to bcc Cs, fcc Ag and F₂ molecules.", "Our list of phases has no other structure of this formula, so none was compared.", "r²SCAN puts Cu's and Ag's filled d levels too high, so such a compound's gap is typically 1 to 2 eV too narrow, and can close."], "values": {"formation_energy_eV_per_atom": -2.533, "energy_above_hull_meV_per_atom": 52, "cohesive_energy_eV_per_atom": 3.5, "band_gap_eV": 3.69, "gap_is_direct": false, "least_direct_gap_eV": 3.71, "density_g_per_cm3": 4.83, "volume_Å3_per_atom": 25.4, "magnetic_order": "none", "dimensions_of_bonding": 3, "is_polar": false, "nearest_neighbours_Å": {"Ag–F": 2.19, "Cs–F": 2.89}, "neighbours": {"Cs1": "6 F (4 at 2.89 and 2 at 3.62 Å) [CsF₆ octahedron, uneven bonds, angles 87 to 93°]", "Cs2": "6 F (2 at 2.90, 2 at 2.95 and 2 at 3.02 Å) [CsF₆ octahedron, angles 79 to 103°]", "Cs3": "6 F (2 at 2.93, 2 at 2.96 and 2 at 3.07 Å) [CsF₆ octahedron, angles 76 to 101°]", "Ag": "2 F at 2.19 Å (180° apart) [4 more F at 3.02 Å]", "F1": "1 Ag at 2.19 Å and 5 Cs (2 at 3.02, 2 at 3.07 and 1 at 3.62 Å)", "F2": "5 Cs at 2.89 to 2.96 Å"}, "lowest_mixture_of_other_formulas": [{"formula": "CsF", "space_group": "Fm-3m", "share_of_atoms": 0.722, "formation_energy_eV_per_atom": -2.856, "structure_is_from": "the Materials Project"}, {"formula": "Cs2AgF4", "space_group": "Cmce", "share_of_atoms": 0.194, "formation_energy_eV_per_atom": -2.323, "structure_is_from": "the Materials Project"}, {"formula": "Ag2F", "space_group": "P-3m1", "share_of_atoms": 0.083, "formation_energy_eV_per_atom": -0.847, "structure_is_from": "the Materials Project"}], "energy_above_that_mixture_meV_per_atom": 52}, "structure": {"cell": {"a": 7.176, "b": 12.595, "c": 7.128, "beta": 108.86}, "sites": [["Cs", "2a", 0, 0, 0], ["Cs", "4g", 0, 0.3402, 0], ["Cs", "4h", 0, 0.1734, 0.5], ["Ag", "2d", 0, 0.5, 0.5], ["F", "4i", 0.3047, 0, 0.6817], ["F", "8j", 0.2403, 0.1666, 0.2376]], "relaxed_in": "r²SCAN", "before_relaxation": {"source": "a calculated one from the Alexandria database", "space_group": "C2/m", "cell": {"a": 7.29, "b": 12.873, "c": 7.278, "beta": 107.71}, "sites": [["Cs", "2a", 0, 0, 0], ["Cs", "4g", 0, 0.3405, 0], ["Cs", "4h", 0, 0.1754, 0.5], ["Ag", "2d", 0, 0.5, 0.5], ["F", "4i", 0.3048, 0, 0.6777], ["F", "8j", 0.2303, 0.171, 0.2296]]}}, "notes_on_the_results": {"notes": ["The relaxed crystal is itself among the listed phases, one from Alexandria.", "No moments survive from a start with parallel spins.", "The band gap is indirect, from the zone-boundary point k = (0, 1, 0.5) to Γ. The least direct gap lies at Γ. Here k is in the reciprocal axes of the conventional cell."]}, "run_times": {"relaxation_and_ground_state": ["The learned potential PET-MAD, first guess at the structure, which DFT may not use (12 atoms): 12 s on 4 vCPUs (AMD EPYC).", "r²SCAN single point, 2 runs (12 atoms): 39 s (36 k-points, spin-polarised) and 43 s (135 k-points) on 4 vCPUs (Intel Xeon).", "r²SCAN relaxation (12 atoms, 36 k-points, 4 steps): 7 s on 16 vCPUs (Intel Xeon).", "r²SCAN single point with band energies (12 atoms, 36 k-points, bands at 79 k-points): 11 s on 16 vCPUs (Intel Xeon).", "r²SCAN single point with band energies (12 atoms, 36 k-points, bands at 21 k-points): 15 s on 4 vCPUs (Intel Xeon).", "Together these used 12 vCPU-minutes."]}}